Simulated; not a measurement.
{"formula": "Na2BaAl4Si4O16", "space_group": "Iba2", "property": "phonon spectrum", "method": {"name": "harmonic phonons by finite displacements in r²SCAN", "program": "The DFT code for the forces and phonopy 4.13 for the interpolation, with our own scripts for the force constants and sums", "known_error": "In our tests of r²SCAN on insulators without moments, the highest optical frequency at Γ, without any longitudinal shift, was typically 1.3% from the measured one (91 crystals) and the entropy at 298 K 1.2% (62), with nine in ten within about 6 and 4%, but one soft polar mode was 30% too low."}, "notes": ["The force constants are from frozen waves at 5 distinct wavevectors, on a superlattice that is at least 17 Å across.", "The LO–TO splitting is from Born charges and ε∞ found by perturbation theory with r²SCAN.", "The optical frequencies at Γ are without the shift of the longitudinal modes.", "The sums over the modes are given whether or not the crystal survives to each temperature, and leave out anharmonicity and thermal expansion.", "An instability between the calculated wavevectors could be missed, as could a weak one to a uniform strain.", "The Debye temperature is that of a Debye spectrum with the same mean frequency, and can lie far from the usual one, which rests on the sound waves.", "The dispersion's lines are in the reciprocal axes of the conventional cell, and run from Γ up to the wave that doubles the primitive cell. A point with * is interpolated, which is least sure for the lowest branches, and can make a real mode imaginary. At ζ = 0 the longitudinal modes have their shift for that direction. Only the lowest and the highest modes are listed, and … stands for the rest.", "Wavevectors q are in the reciprocal axes of the conventional cell.", "The remaining notes are on the crystal's structure and ground state.", "The gap in r²SCAN is typically 20 to 30% too narrow, by our tests."], "structure": {"cell": {"a": 8.529, "b": 9.984, "c": 16.782}, "sites": [["Na", "8c", 0.0384, 0.1749, 0], ["Ba", "4a", 0, 0, 0.2502], ["Al", "8c", 0.0707, 0.3132, 0.3415], ["Al", "8c", 0.2223, 0.446, 0.0932], ["Si", "8c", 0.0775, 0.3062, 0.6582], ["Si", "8c", 0.2349, 0.4414, 0.9073], ["O", "8c", 0.0037, 0.2907, 0.7464], ["O", "8c", 0.0511, 0.3535, 0.0929], ["O", "8c", 0.0753, 0.3555, 0.9098], ["O", "8c", 0.122, 0.1513, 0.3737], ["O", "8c", 0.1269, 0.1552, 0.6309], ["O", "8c", 0.2137, 0.0116, 0.4968], ["O", "8c", 0.2229, 0.4119, 0.655], ["O", "8c", 0.2241, 0.4294, 0.3484]], "relaxed_in": "r²SCAN", "starting_structure": "a measured one from the Crystallography Open Database"}, "values": {"has_imaginary_modes": false, "highest_frequency_cm-1": 1126, "optical_frequencies_at_gamma_cm-1": [53, 62, 69, 75, 88, 98, 98, 102, 106, 108, 110, 111, 115, 116, 119, 126, 129, 137, 138, 140, 144, 146, 152, 153, 155, 158, 165, 166, 169, 169, 173, 180, 186, 190, 194, 196, 201, 205, 215, 218, 219, 222, 223, 229, 231, 232, 237, 240, 251, 252, 258, 264, 268, 275, 276, 284, 289, 290, 294, 312, 320, 321, 324, 325, 326, 328, 335, 338, 341, 358, 360, 365, 372, 374, 377, 388, 396, 396, 399, 399, 400, 410, 411, 423, 424, 428, 431, 433, 439, 445, 455, 455, 457, 486, 499, 503, 510, 517, 533, 534, 544, 554, 560, 580, 588, 603, 604, 623, 635, 644, 647, 654, 654, 674, 683, 692, 693, 700, 708, 710, 714, 720, 721, 725, 756, 771, 775, 932, 940, 943, 945, 945, 946, 954, 954, 954, 959, 972, 972, 982, 985, 989, 994, 998, 998, 1012, 1015, 1024, 1035, 1037, 1037, 1041, 1053, 1057, 1075, 1089, 1096, 1103, 1103], "highest_longitudinal_frequency_at_gamma_cm-1": 1126, "frequencies_at_zone_boundary_cm-1": {"q = (0, 0, 1)": [50, 53, 54, 57, 92, 94, 97, 100, 108, 110, 118, 120, 122, 125, 130, 132, 133, 143, 144, 145, 151, 155, 156, 157, 158, 159, 160, 164, 167, 169, 173, 176, 177, 178, 179, 180, 181, 189, 190, 194, 197, 202, 207, 208, 212, 214, 217, 217, 218, 218, 225, 228, 232, 239, 241, 249, 259, 263, 269, 275, 282, 287, 296, 297, 313, 324, 326, 335, 348, 350, 351, 357, 364, 366, 370, 374, 377, 383, 390, 391, 404, 405, 406, 416, 419, 424, 426, 434, 435, 438, 442, 443, 447, 453, 461, 462, 476, 487, 510, 510, 518, 543, 544, 547, 562, 566, 566, 582, 586, 587, 633, 634, 636, 646, 653, 672, 677, 681, 682, 690, 698, 700, 712, 714, 725, 743, 748, 748, 765, 782, 934, 940, 943, 947, 948, 948, 948, 951, 958, 972, 974, 975, 989, 990, 991, 999, 1001, 1008, 1009, 1017, 1028, 1033, 1040, 1050, 1051, 1063, 1067, 1069, 1093, 1097, 1100, 1125], "q = (1/2, 0, 1/2)": [56, 56, 73, 73, 83, 83, 96, 96, 102, 102, 106, 106, 110, 110, 118, 118, 129, 129, 134, 134, 138, 138, 143, 143, 147, 147, 161, 161, 169, 169, 176, 176, 177, 177, 180, 180, 188, 188, 195, 195, 203, 203, 211, 211, 212, 212, 218, 218, 226, 226, 249, 249, 253, 253, 266, 266, 271, 271, 276, 276, 291, 291, 305, 305, 321, 321, 331, 331, 341, 341, 346, 346, 357, 357, 360, 360, 374, 374, 387, 387, 400, 400, 406, 406, 423, 423, 426, 426, 439, 439, 441, 441, 455, 455, 468, 468, 479, 479, 505, 505, 525, 525, 536, 536, 561, 561, 580, 580, 607, 607, 627, 627, 653, 653, 667, 667, 674, 674, 692, 692, 702, 702, 716, 716, 730, 730, 736, 736, 772, 772, 937, 937, 945, 945, 947, 947, 951, 951, 960, 960, 976, 976, 991, 991, 993, 993, 1007, 1007, 1013, 1013, 1028, 1028, 1043, 1043, 1053, 1053, 1072, 1072, 1101, 1101, 1109, 1109], "q = (0, 1/2, 1/2)": [58, 58, 77, 77, 80, 80, 90, 90, 97, 97, 105, 105, 109, 109, 114, 114, 130, 130, 136, 136, 144, 144, 148, 148, 156, 156, 161, 161, 169, 169, 173, 173, 177, 177, 185, 185, 189, 189, 194, 194, 202, 202, 206, 206, 208, 208, 222, 222, 229, 229, 233, 233, 241, 241, 263, 263, 270, 270, 282, 282, 298, 298, 313, 313, 317, 317, 329, 329, 335, 335, 350, 350, 362, 362, 371, 371, 382, 382, 392, 392, 398, 398, 403, 403, 417, 417, 426, 426, 435, 435, 444, 444, 450, 450, 459, 459, 488, 488, 507, 507, 528, 528, 543, 543, 557, 557, 584, 584, 613, 613, 624, 624, 644, 644, 661, 661, 672, 672, 689, 689, 702, 702, 708, 708, 728, 728, 746, 746, 775, 775, 938, 938, 943, 943, 949, 949, 953, 953, 961, 961, 978, 978, 987, 987, 994, 994, 1004, 1004, 1016, 1016, 1033, 1033, 1039, 1039, 1051, 1051, 1076, 1076, 1096, 1096, 1111, 1111], "q = (1/2, 1/2, 0)": [64, 72, 76, 78, 80, 83, 89, 93, 96, 97, 109, 114, 115, 117, 121, 124, 126, 133, 134, 138, 139, 144, 145, 147, 148, 154, 158, 163, 166, 166, 169, 170, 171, 174, 175, 180, 184, 185, 195, 200, 202, 203, 206, 209, 212, 215, 216, 219, 227, 232, 240, 244, 249, 257, 257, 265, 268, 274, 278, 289, 290, 295, 299, 306, 317, 318, 335, 335, 338, 343, 344, 351, 353, 357, 360, 365, 375, 386, 386, 389, 392, 400, 404, 408, 410, 420, 427, 430, 435, 437, 440, 446, 452, 453, 457, 461, 469, 483, 505, 514, 528, 533, 534, 538, 569, 575, 577, 595, 611, 611, 619, 628, 638, 645, 655, 667, 673, 678, 687, 696, 701, 705, 716, 721, 730, 730, 738, 742, 767, 771, 939, 939, 941, 945, 947, 950, 950, 955, 960, 965, 965, 973, 987, 991, 992, 997, 1008, 1011, 1013, 1013, 1025, 1033, 1037, 1044, 1045, 1055, 1069, 1081, 1093, 1103, 1104, 1117]}, "dispersion_cm-1": {"(ζ, 0, 0)": {"ζ = 0": [0, 0, 0, 53, 62, 69, 75, 88, 98, 102, 104, 106, 108, 110, 111, 115, 116, "…", 1081, 1089, 1096, 1103, 1123], "ζ = 1/2*": [70, 71, 72, 74, 82, 92, 93, 96, 97, 99, 101, 108, 115, 118, 121, "…", 1076, 1096, 1097, 1109, 1113], "ζ = 1": [50, 53, 54, 57, 92, 94, 97, 100, 108, 110, 118, 120, 122, 125, 130, "…", 1069, 1093, 1097, 1100, 1125]}, "(0, ζ, 0)": {"ζ = 0": [0, 0, 0, 53, 62, 69, 75, 88, 98, 98, 102, 106, 109, 110, 114, 115, 116, "…", 1083, 1096, 1103, 1103, 1108], "ζ = 1/2*": [52, 63, 76, 81, 85, 88, 91, 95, 102, 103, 104, 107, 110, 112, 116, "…", 1080, 1096, 1097, 1104, 1114], "ζ = 1": [50, 53, 54, 57, 92, 94, 97, 100, 108, 110, 118, 120, 122, 125, 130, "…", 1069, 1093, 1097, 1100, 1125]}, "(0, 0, ζ)": {"ζ = 0": [0, 0, 0, 53, 62, 69, 75, 88, 98, 98, 103, 106, 108, 110, 111, 116, 119, "…", 1075, 1089, 1103, 1103, 1126], "ζ = 1/2*": [33, 33, 59, 61, 69, 89, 93, 93, 104, 108, 110, 111, 112, 113, 119, "…", 1073, 1091, 1100, 1101, 1126], "ζ = 1": [50, 53, 54, 57, 92, 94, 97, 100, 108, 110, 118, 120, 122, 125, 130, "…", 1069, 1093, 1097, 1100, 1125]}}, "density_of_states": {"bin_width_cm-1": 100, "percent_of_modes": [5, 20, 14, 12, 10, 6, 8, 6, 0, 10, 8, 2]}, "mean_frequency_cm-1": 479, "mean_frequency_by_element_cm-1": {"Na": 173, "Ba": 104, "Al": 491, "Si": 601, "O": 508}, "debye_temperature_of_the_mean_frequency_K": 919, "widest_gap_cm-1": 150, "branch_groups": [{"branches": 128, "range_cm-1": [0, 756], "kinetic_energy_percent": {"O": 56, "Al": 17, "Si": 13}}, {"branches": 2, "range_cm-1": [765, 782], "kinetic_energy_percent": {"O": 41, "Al": 38, "Si": 20}}, {"branches": 32, "range_cm-1": [932, 1126], "kinetic_energy_percent": {"O": 74, "Si": 22}}], "zero_point_energy_meV_per_atom": 89.1, "vibrational_free_energy_meV_per_atom": {"50 K": 89, "100 K": 88, "200 K": 80, "298 K": 66, "600 K": -8, "1000 K": -157}, "vibrational_entropy_J_per_K_mol_atoms": {"50 K": 1.0, "100 K": 4.0, "200 K": 10.6, "298 K": 16.4, "600 K": 29.9, "1000 K": 41.5}, "isochoric_heat_capacity_J_per_K_mol_atoms": {"50 K": 2.4, "100 K": 6.6, "200 K": 12.6, "298 K": 16.4, "600 K": 21.7, "1000 K": 23.6}, "isochoric_specific_heat_at_298_K_J_per_g_K": 0.67, "mean_on_site_force_constant_N_per_m": {"Na": 45, "Ba": 109, "Al": 474, "Si": 769, "O": 343}, "rms_displacement_along_one_axis_at_298_K_Å": {"Na": 0.121, "Ba": 0.086, "Al": 0.074, "Si": 0.072, "O": 0.097}, "rms_displacement_along_one_axis_at_0_K_Å": {"Na": 0.068, "Ba": 0.037, "Al": 0.044, "Si": 0.042, "O": 0.059}, "rms_displacement_by_axis_at_298_K_Å": {"Na": {"a": 0.135, "b": 0.107, "c": 0.12}, "Ba": {"a": 0.102, "b": 0.075, "c": 0.078}, "Al": {"a": 0.076, "b": 0.071, "c": 0.074}, "Si": {"a": 0.075, "b": 0.069, "c": 0.071}, "O": {"a": 0.099, "b": 0.095, "c": 0.097}}}, "ground_state": {"method": "r²SCAN", "program": "dft", "energy_above_hull_meV_per_atom": 0, "magnetic_order": "none"}, "notes_on_the_results": {"notes": ["The zone's boundary is listed only where a wave doubles the cell. The softest mode there has 45% of its kinetic energy on O, 17% on Na, 14% on Si, 13% on Al and 11% on Ba, and moves the atoms mostly along a."]}, "run_times": {"this_property": ["r²SCAN single point, 368 runs: from 16 s (54 atoms, 32 k-points) to 2.6 min (108 atoms, 16 k-points) on 16 vCPUs, summing to 6.5 h.", "r²SCAN DFPT permittivity and Born charges with their ground state (54 atoms, 16 k-points, further k-points of its own for the field's response): 66 s on 16 vCPUs (Intel Xeon).", "phonopy, phonon spectrum and thermal properties from given force constants (54 atoms): 19 s on 4 vCPUs (AMD EPYC).", "phonopy, phonon density of states from given force constants (54 atoms): 7 s on 4 vCPUs (AMD EPYC).", "phonopy, phonon dispersion from given force constants (54 atoms): 2 s on 4 vCPUs (AMD EPYC).", "Together these used 104 vCPU-hours."]}}